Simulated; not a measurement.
{"formula": "CsCa(N3)3·H2O", "space_group": "P-1", "property": "point defect", "of": {"defect": "Cs vacancy"}, "method": {"name": "HSE06 supercell at one k-point, with the atoms held where r²SCAN left them after a search in PBEsol, and corrected for its size", "program": "VASP 6.6.1, with our DFT code for the band gap and the permittivities, and pydefect 0.10.1 for the correction", "known_error": "This sort of defect wasn't checked systematically, but donors' levels deeper than 0.1 eV were 0.3 eV from measured ones on average, and anion vacancies' 0.5 eV; it binds localised holes less deeply than our study in r²SCAN, by up to 2 eV in the widest gaps."}, "notes": ["Charges from +3 to −1 were calculated, in a supercell of 84 atoms whose images lie 10.4 Å apart. There, at one mean-value k-point, away from Γ, VASP relaxed eight defect structures with PBEsol, and then, with r²SCAN, the best at each charge that the defect held. A relaxation stops, often at its first step in the second functional, once it is predicted to gain under 4 meV more in the first or 8 meV in the second, and that gain is counted. One that runs out of steps may have up to 50 meV left. The size correction (after Kumagai and Oba) uses a static permittivity of 4.9 to 8.2 by axis.", "The remaining notes are on the crystal's structure and ground state.", "r²SCAN makes azides too stable beside N₂. So an azide can seem stable though the real one would release energy by giving off N₂.", "The gap in r²SCAN is typically 20 to 30% too narrow, by our tests."], "caution": "Some of these results are doubtful; see the notes after them.", "values": {"host_band_gap_eV": 5.41, "stable_charges": [0, -1], "further_charges_may_be_stable": true, "transition_levels": [{"charges": "0/-1", "above_valence_band_eV": null, "below_conduction_band_eV": null}]}, "structure": {"cell": {"a": 6.835, "b": 7.569, "c": 8.793, "alpha": 71.24, "beta": 82.72, "gamma": 80.39}, "sites": [["Cs", "2i", 0.2424, 0.1806, 0.0956], ["Ca", "2i", 0.3097, 0.1871, 0.6], ["O", "2i", 0.1075, 0.4019, 0.7208], ["N", "2i", 0.0408, 0.8172, 0.4472], ["N", "2i", 0.1852, 0.8664, 0.4661], ["N", "2i", 0.2297, 0.6192, 0.893], ["N", "2i", 0.2559, 0.7743, 0.8705], ["N", "2i", 0.2799, 0.9313, 0.8504], ["N", "2i", 0.3077, 0.436, 0.3387], ["N", "2i", 0.3326, 0.9187, 0.4826], ["N", "2i", 0.3905, 0.5704, 0.2908], ["N", "2i", 0.4709, 0.7044, 0.2421], ["H", "2i", 0.026, 0.5419, 0.3113], ["H", "2i", 0.1565, 0.4909, 0.7612]], "relaxed_in": "r²SCAN", "starting_structure": "a measured one from the Crystallography Open Database"}, "ground_state": {"method": "r²SCAN", "program": "our DFT code", "energy_above_hull_meV_per_atom": 206, "magnetic_order": "none"}, "notes_on_the_results": {"notes": ["VASP then ran HSE06 on two of the defect's structures and on the perfect cell, with the atoms held. Those are the states that were stable in r²SCAN or might become so, and the hybrid hasn't tested any other charge. The valence-band top is the perfect cell's highest level, moved by r²SCAN's step from its k-point to the true top, and the gap of 5.4 eV is HSE06's by our DFT code.", "As the Fermi level rises through the gap, the defect's charge goes from 0 to −1. (0/−1) isn't settled: at a charge of 0, the study in r²SCAN, with self-interaction taken out, traps its hole, and the hybrid binds it less than that study does, and by under 0.6 eV if at all, on a structure from that study. It isn't known whether the defect can turn positive.", "Counting from the valence-band top, the study from r²SCAN's energies, in the same gap, has (0/−1) at 1.56 eV. That study's energy at a charge of 0 isn't plain r²SCAN's, whose self-interaction tends to spread a carrier. The trapped hole's energy is taken from its orbital, as calculated in the same structure without that carrier.", "At a charge of −1, its 3 nearest H (at first 3.17 to 3.81 Å away) move about 0.05 Å inwards, its 13 nearest N (at first 3.22 to 3.74 Å away) move about 0.1 Å outwards, and its nearest O (at first 3.35 Å away) moves by under 0.05 Å on average.", "With self-interaction taken out, the study in r²SCAN traps a hole 1.56 eV from the valence-band top, at a charge of 0. Methods can differ by half an eV or more on such a carrier, even on one structure.", "These further numbers aren't settled. A state at a charge of 0 isn't counted, since a carrier is bound less than in r²SCAN with its self-interaction taken out. If it is counted, then by HSE06's own states, at 0 and −1, (0/−1) lies 0.32 eV above the valence-band top.", "No starting structure put a second hole into the first one's distortion, so a state with two may lie lower than any here, which would deepen its level or add one.", "HSE06 often makes so wide a gap too narrow, by a few tenths of an eV or, in the widest, by over 2 eV, so levels may lie further from one edge or both than is given, and one just inside the true gap may be missed."]}, "run_times": {"this_property": ["Our DFT code, r²SCAN single point (28 atoms, 24 k-points): 19 s on 4 vCPUs (AMD EPYC).", "Our DFT code, HSE06 single point with band energies (28 atoms, 18 k-points, bands at 2 k-points): 2.5 min on 16 vCPUs (AMD EPYC).", "Our DFT code, r²SCAN single point with band energies (28 atoms, 48 k-points, bands at 4 k-points): 9 s on 16 vCPUs (AMD EPYC).", "Our DFT code, r²SCAN DFPT Γ-point phonons, permittivity and Born charges with their ground state (28 atoms, 24 k-points, further k-points of its own for the field's response): 71 s on 16 vCPUs (AMD EPYC).", "pydefect, finite-size charge corrections, 23 runs: 2 to 7 s each on 4 vCPUs, summing to 87 s.", "Its runs, timed or not, include those on the perfect crystal, and the semilocal search for the defect's structures."]}}